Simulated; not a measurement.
{"formula": "Hf4MoIn3", "space_group": "P4/mmm", "property": "plasma frequency and Fermi velocity", "method": {"name": "r²SCAN", "program": "The DFT code and BoltzTraP2 26.3.1", "known_error": "In our tests on 28 metals, its plasma frequencies missed the measured ones by 13% in the median and were mostly too high, most of all in the magnets Fe and FeSn, at 1.7 and 2.6 times the measured."}, "notes": ["BoltzTraP2 interpolated the bands from 795 irreducible k-points. The sums over the Fermi surface are at 300 K, without spin–orbit coupling. The plasma frequency is Drude's, unscreened. All electrons are taken to have one mean free path λ, which isn't calculated. Correlations that make electrons heavier are left out."], "values": {"plasma_frequency_eV": 3.4, "rms_fermi_velocity_1e5_m_per_s": 3.57, "resistivity_times_mean_free_path_1e-16_ohm_m2": 19.1, "lowest_plasma_frequency_eV": 1.44, "highest_plasma_frequency_eV": 4.03, "resistivity_times_mean_free_path_along_best_axis_1e-16_ohm_m2": 13.8, "resistivity_times_mean_free_path_along_worst_axis_1e-16_ohm_m2": 86.4}, "structure": {"cell": {"a": 3.341, "c": 14.958}, "sites": [["Hf", "2g", 0, 0, 0.1013], ["Hf", "2g", 0, 0, 0.3643], ["Mo", "1c", 0.5, 0.5, 0], ["In", "1d", 0.5, 0.5, 0.5], ["In", "2h", 0.5, 0.5, 0.2341]], "relaxed_in": "r²SCAN", "starting_structure": "a calculated one from the Alexandria database"}, "ground_state": {"method": "r²SCAN", "program": "dft", "energy_above_hull_meV_per_atom": 58, "magnetic_order": "none"}, "notes_on_the_results": {"notes": ["The plasma frequency is 4.03 eV in the ab plane and 1.44 along c, with a root mean square of 3.40. On their own k-mesh, these sums have 0.72 states per eV and atom at the Fermi level.", "The resistivity times λ is 13.8 × 10⁻¹⁶ Ω m² in the ab plane and 86.4 along c, with a harmonic mean of 19.1."]}, "run_times": {"this_property": ["r²SCAN single point with band energies, 2 runs (8 atoms, 288 k-points): 33 s (bands at 63 k-points) and 46 s (bands at 128 k-points) on 4 vCPUs (Intel Xeon).", "r²SCAN single point with band energies, 5 runs (8 atoms, 288 k-points): from 19 s (bands at 320 k-points) to 28 s (bands at 795 k-points) on 16 vCPUs (Intel Xeon), summing to 2.0 min.", "BoltzTraP2, band interpolation and Boltzmann transport, 4 runs (8 atoms, 6 bands): from 4 s (128 irreducible k-points) to 12 s (795 irreducible k-points) on 4 vCPUs (AMD EPYC), summing to 26 s.", "Together these used 39 vCPU-minutes."]}}